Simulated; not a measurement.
{"formula": "Y2Os2Ge2B", "space_group": "C2/m", "property": "electric field gradients and quadrupole couplings", "method": {"name": "r²SCAN", "program": "dft", "known_error": "These runs use's own PAW data, which differ from the ground state's."}, "notes": ["The gradients are for atoms at rest. Vzz is the tensor's principal value of largest size. A coupling is the size of eQVzz/h, for the isotope's tabulated quadrupole moment Q (Stone, IAEA, INDC(NDS)-0833, 2021).", "Spin–orbit coupling is left out, which can move the gradients at and beside Os. In our tests it moved some heavy elements' by next to nothing, and Bi's in Bi₂Se₃ by over half.", "We haven't compared a gradient at Os with measurement, so the known error doesn't cover it."], "caution": "Some of these results are doubtful; see the notes after them.", "structure": {"cell": {"a": 10.987, "b": 4.217, "c": 6.946, "beta": 128.52}, "sites": [["Y", "4i", 0.4365, 0, 0.1685], ["Os", "4i", 0.2097, 0, 0.3133], ["Ge", "4i", 0.1555, 0, 0.6103], ["B", "2a", 0, 0, 0]], "relaxed_in": "r²SCAN", "starting_structure": "a guess, made by putting other elements into another crystal's structure, and relaxing or resizing it with learned potentials"}, "values": {"sites": {"Y": {"Vzz_1e21_V_per_m2": -1.85, "asymmetry": 0.79}, "Os": {"Vzz_1e21_V_per_m2": -9.05, "asymmetry": 0.86, "Vzz_axis": "towards a neighbouring B", "isotope": "189Os", "quadrupole_coupling_size_MHz": 188, "highest_NQR_line_MHz": 105}, "Ge": {"Vzz_1e21_V_per_m2": 10.2, "asymmetry": 0.93, "isotope": "73Ge", "quadrupole_coupling_size_MHz": 48.5, "highest_NQR_line_MHz": 7.49}, "B": {"Vzz_1e21_V_per_m2": -2.17, "asymmetry": 0.35, "isotope": "11B", "quadrupole_coupling_size_MHz": 2.13, "highest_NQR_line_MHz": 1.09}}}, "ground_state": {"method": "r²SCAN", "program": "dft", "energy_above_hull_meV_per_atom": 0, "magnetic_order": "none"}, "notes_on_the_results": {"notes": ["By Löwdin's projections in the DFT code, Os's d orbitals hold 7.11 electrons, and dxy + dx²−y² − (dxz + dyz)/2 − dz² is +0.04, with z along the axis of Vzz. These counts move charge from anions to cations, so they compare only between sites with like neighbours, and to about 0.03 electron. A positive imbalance makes Vzz more positive, but uneven p orbitals, which aren't counted, often outweigh it.", "At Y, Ge and B, a coarser mesh of k-points may change the gradient by up to a quarter, or by 0.04 × 10²¹ V/m² where it is small.", "Where the asymmetry is near 1, Vzz's sign and axis say little."]}, "run_times": {"this_property": ["r²SCAN single point with electric field gradients (7 atoms, 3,200 k-points): 29 s on 16 vCPUs (Intel Xeon).", "r²SCAN single point with electric field gradients on a coarser k-mesh as a check (7 atoms, 1,620 k-points): 74 s on 4 vCPUs (Intel Xeon).", "r²SCAN single point (7 atoms, 720 k-points): 8 s on 16 vCPUs (Intel Xeon).", "Together these used 15 vCPU-minutes."]}}